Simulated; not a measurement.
{"formula": "Mo3O4(PO4)3", "space_group": "P-1", "property": "electric field gradients and quadrupole couplings", "method": {"name": "r²SCAN+U (U = 2.7 eV on Mo)", "program": "dft", "known_error": "In our tests on 74 crystals, none a known magnet or with a U, 83 quadrupole couplings lay typically 10% from the measured ones, but small ones can be far off, and in four salts with nearly degenerate d orbitals Fe's Mössbauer splittings were mostly 1.6 to 3 times too large."}, "notes": ["The gradients are for atoms at rest. Vzz is the tensor's principal value of largest size. A coupling is the size of eQVzz/h, for the isotope's tabulated quadrupole moment Q (Stone, IAEA, INDC(NDS)-0833, 2021). A site's number counts its element's sites in the structure's order.", "The gradients are those of the magnetic state, whose order, uneven filling of the orbitals or slight distortion can give a site a gradient or an asymmetry that the structure's symmetry forbids. Where it makes a site's atoms differ, the largest is given. An NQR line leaves out the hyperfine field of that order, which would split it.", "The remaining notes are on the crystal's structure and ground state.", "The gap in r²SCAN+U may be too narrow, but a U on Mo or W can also open a gap in a crystal that is really a metal.", "r²SCAN+U can choose the wrong magnetic order, or give one to a crystal that really has none.", "A U can give moments to a compound with one d electron that really has none, as it does the metal SrVO₃, and VO₂, whose ions really pair."], "caution": "Some of these results are doubtful; see the notes after them.", "structure": {"cell": {"a": 6.468, "b": 7.778, "c": 12.512, "alpha": 79.87, "beta": 77.28, "gamma": 81.47}, "sites": [["Mo", "2i", 0.0321, 0.1901, 0.1566], ["Mo", "2i", 0.1963, 0.2066, 0.5312], ["Mo", "2i", 0.4046, 0.7457, 0.1621], ["P", "2i", 0.048, 0.4888, 0.3165], ["P", "2i", 0.3131, 0.8478, 0.425], ["P", "2i", 0.4414, 0.8505, 0.8889], ["O", "2i", 0.0354, 0.6448, 0.7369], ["O", "2i", 0.0628, 0.2854, 0.025], ["O", "2i", 0.1196, 0.7536, 0.4797], ["O", "2i", 0.1307, 0.9704, 0.155], ["O", "2i", 0.1441, 0.3973, 0.6291], ["O", "2i", 0.175, 0.6091, 0.2156], ["O", "2i", 0.1553, 0.036, 0.6327], ["O", "2i", 0.2001, 0.4035, 0.3909], ["O", "2i", 0.2746, 0.8278, 0.824], ["O", "2i", 0.2659, 0.0471, 0.4096], ["O", "2i", 0.3396, 0.2281, 0.1646], ["O", "2i", 0.3749, 0.7575, 0.0089], ["O", "2i", 0.3905, 0.7975, 0.305], ["O", "2i", 0.3904, 0.4105, 0.8419], ["O", "2i", 0.4347, 0.0481, 0.8938], ["O", "2i", 0.4912, 0.7799, 0.4882]], "relaxed_in": "r²SCAN+U (U = 2.7 eV on Mo)", "starting_structure": "a calculated one from the Materials Project"}, "values": {"sites": {"Mo1": {"Vzz_1e21_V_per_m2": -15.7, "asymmetry": 0.31, "isotope": "95Mo", "quadrupole_coupling_size_MHz": 8.38, "highest_NQR_line_MHz": 2.47}, "Mo2": {"Vzz_1e21_V_per_m2": -1.37, "asymmetry": 0.89, "isotope": "95Mo", "quadrupole_coupling_size_MHz": 0.73, "highest_NQR_line_MHz": 0.197}, "Mo3": {"Vzz_1e21_V_per_m2": -3.18, "asymmetry": 0.95, "isotope": "95Mo", "quadrupole_coupling_size_MHz": 1.69, "highest_NQR_line_MHz": 0.452}, "P1": {"Vzz_1e21_V_per_m2": 3.95, "asymmetry": 0.66}, "P2": {"Vzz_1e21_V_per_m2": 4.15, "asymmetry": 0.22}, "P3": {"Vzz_1e21_V_per_m2": -2.28, "asymmetry": 0.1}, "O1": {"Vzz_1e21_V_per_m2": 10.6, "asymmetry": 0.26, "Vzz_axis": "towards a neighbouring P", "isotope": "17O", "quadrupole_coupling_size_MHz": 6.54, "highest_NQR_line_MHz": 1.94}, "O2": {"Vzz_1e21_V_per_m2": 4.59, "asymmetry": 0.75, "Vzz_axis": "at 86° to its shortest bond (to Mo)", "isotope": "17O", "quadrupole_coupling_size_MHz": 2.84, "highest_NQR_line_MHz": 0.784}, "O3": {"Vzz_1e21_V_per_m2": 9.89, "asymmetry": 0.15, "Vzz_axis": "at 13° to its shortest bond (to P)", "isotope": "17O", "quadrupole_coupling_size_MHz": 6.12, "highest_NQR_line_MHz": 1.83}, "O4": {"Vzz_1e21_V_per_m2": -5.55, "asymmetry": 0.39, "Vzz_axis": "at 88° to its shortest bond (to Mo)", "isotope": "17O", "quadrupole_coupling_size_MHz": 3.44, "highest_NQR_line_MHz": 1.0}, "O5": {"Vzz_1e21_V_per_m2": 10.2, "asymmetry": 0.21, "Vzz_axis": "at 13° to its shortest bond (to P)", "isotope": "17O", "quadrupole_coupling_size_MHz": 6.29, "highest_NQR_line_MHz": 1.87}, "O6": {"Vzz_1e21_V_per_m2": 10.2, "asymmetry": 0.46, "Vzz_axis": "towards a neighbouring P", "isotope": "17O", "quadrupole_coupling_size_MHz": 6.33, "highest_NQR_line_MHz": 1.83}, "O7": {"Vzz_1e21_V_per_m2": -5.02, "asymmetry": 0.14, "Vzz_axis": "at 17° to its shortest bond (to Mo)", "isotope": "17O", "quadrupole_coupling_size_MHz": 3.11, "highest_NQR_line_MHz": 0.929}, "O8": {"Vzz_1e21_V_per_m2": 9.0, "asymmetry": 0.22, "Vzz_axis": "towards a neighbouring P", "isotope": "17O", "quadrupole_coupling_size_MHz": 5.57, "highest_NQR_line_MHz": 1.65}, "O9": {"Vzz_1e21_V_per_m2": 10.5, "asymmetry": 0.16, "Vzz_axis": "towards a neighbouring P", "isotope": "17O", "quadrupole_coupling_size_MHz": 6.5, "highest_NQR_line_MHz": 1.94}, "O10": {"Vzz_1e21_V_per_m2": 9.45, "asymmetry": 0.43, "Vzz_axis": "at 16° to its shortest bond (to P)", "isotope": "17O", "quadrupole_coupling_size_MHz": 5.85, "highest_NQR_line_MHz": 1.7}, "O11": {"Vzz_1e21_V_per_m2": 10.3, "asymmetry": 0.27, "Vzz_axis": "at 14° to its shortest bond (to P)", "isotope": "17O", "quadrupole_coupling_size_MHz": 6.36, "highest_NQR_line_MHz": 1.88}, "O12": {"Vzz_1e21_V_per_m2": 10.2, "asymmetry": 0.41, "Vzz_axis": "towards a neighbouring P", "isotope": "17O", "quadrupole_coupling_size_MHz": 6.3, "highest_NQR_line_MHz": 1.83}, "O13": {"Vzz_1e21_V_per_m2": 10.3, "asymmetry": 0.22, "Vzz_axis": "towards a neighbouring P", "isotope": "17O", "quadrupole_coupling_size_MHz": 6.4, "highest_NQR_line_MHz": 1.9}, "O14": {"Vzz_1e21_V_per_m2": -3.26, "asymmetry": 0.34, "Vzz_axis": "towards a neighbouring Mo", "isotope": "17O", "quadrupole_coupling_size_MHz": 2.02, "highest_NQR_line_MHz": 0.592}, "O15": {"Vzz_1e21_V_per_m2": 10.1, "asymmetry": 0.19, "Vzz_axis": "towards a neighbouring P", "isotope": "17O", "quadrupole_coupling_size_MHz": 6.28, "highest_NQR_line_MHz": 1.87}, "O16": {"Vzz_1e21_V_per_m2": 10.2, "asymmetry": 0.34, "Vzz_axis": "towards a neighbouring P", "isotope": "17O", "quadrupole_coupling_size_MHz": 6.29, "highest_NQR_line_MHz": 1.85}}}, "ground_state": {"method": "r²SCAN+U", "program": "dft", "energy_above_hull_meV_per_atom": 15, "magnetic_order": "ferromagnetic", "kind_of_order_is_decided_in_this_method": false}, "notes_on_the_results": {"notes": ["By Löwdin's projections, O1's p orbital along the axis of Vzz holds 1.52 electrons, and the two across it 1.76 each on average; O13's p orbital along the axis of Vzz holds 1.52 electrons, and the two across it 1.74 each on average; O9's p orbital along the axis of Vzz holds 1.52 electrons, and the two across it 1.76 each on average. These counts move charge from anions to cations, so they compare only between sites with like neighbours, and to about 0.03 electron. In our tests such counts followed large changes of a gradient, but not always those of about 10%.", "Where the asymmetry is near 1, Vzz's sign and axis say little.", "The remaining notes are on the crystal's structure and ground state.", "The magnetic order is undecided, since the lowest states are too close to rank with confidence.", "The gap depends on the order: in r²SCAN+U and on the same k-points, another state, with opposed spins and no net moment, has a gap that is 0.14 eV wider.", "The electrons with a U may settle in several states, and this is the lowest that a search found in this cell."]}, "run_times": {"this_property": ["r²SCAN+U single point with electric field gradients (44 atoms, 90 k-points, spin-polarised): 95 s on 16 vCPUs (AMD EPYC).", "r²SCAN+U single point (44 atoms, 90 k-points, spin-polarised): 2.3 min on 16 vCPUs (AMD EPYC).", "Together these used 63 vCPU-minutes."]}}